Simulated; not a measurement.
{"material": "amorphous Ge₂₄Se₆₂Te₁₄", "family": "infrared chalcogenide glasses", "design": {"base": "Se", "second": "Te", "second_percent": 14, "third": "Ge", "third_percent": 24, "fourth": null, "fourth_percent": 0}, "nominal_atomic_percent": {"Ge": 24.0, "Se": 62.0, "Te": 14.0}, "method": "One cell of this glass, which learned potentials quenched from the melt and DFT then relaxed. One cell's values scatter about the glass's. The melts were cooled under a load, which was chosen to bring six trial glasses near their measured densities. So fast a quench leaves more disorder than a real glass has, and the composition may really crystallise or unmix. VASP then calculated the cells in r²SCAN+rVV10 at one k-point, without spin. A cell counts as relaxed if no force is over 0.15 eV/Å. A learned potential proposes how the ions follow a strain or a field, and directions in which it slides are pinned. That can leave one cell's modulus a fifth too high. The moduli are Voigt's averages, an upper bound. Neighbours are counted within 0.4 Å of the sum of their covalent radii but not across four-membered rings, and their means are over the atoms. The mean bond length averages each kind of bond's median. The formation energy is from the elements' crystals and molecules, whose runs had their own cutoff and k-meshes, with no correction. The electrons' responses are plain r²SCAN's. The spectrum is of independent electrons on a finer mesh, with the empty bands raised by HSE06's shift. Tauc's line is fitted where α is 100,000 to 400,000 per cm. The index is at 1550 nm, from that spectrum alone. The index leaves out the defects' absorption, below the Tauc gap or under 0.25 eV in r²SCAN. A nearly gapless cell's index can be a fifth from the others'.", "check_against_measurements": {"summary": "Against measurements on chalcogenide films and glasses, this method's mean error, and its root-mean-square error in a change, were: density 3% low and 4% (32 cases, and 1 with no value); Young's modulus 14% low and 20% (32 cases); index 7% high and 11% (18 cases); dielectric constant κ 4% high and 24% (8 cases, and 2 with no value); Tauc gap 22% low and 29% (27 cases). Over amorphous materials of all sorts, they were 1% high and 2% for 50 bond lengths, and 1% high and 13% for 53 coordination numbers. Between like materials the Tauc gap did no better than predicting no change. There were too few cases to judge dielectric constant κ. No formation energy or thermal conductivity was compared.", "properties": {"density": {"bar": "met", "least_change_taken_as_resolved": "10%"}, "Young's modulus": {"bar": "missed, with an error in a change of 20%, against a bar of 13% and 44% for predicting no change", "least_change_taken_as_resolved": "22%"}, "refractive index": {"bar": "missed, with an error in a change of 11%, against a bar of 3.5% and 22% for predicting no change", "least_change_taken_as_resolved": "13%"}, "mean bond length": {"bar": "missed, with an error in a change of 2.7% among films, against a bar of 2% and 22% for predicting no change", "least_change_taken_as_resolved": "4%"}, "mean coordination number": {"bar": "missed, with an error in a change of 13% (15% among films), against a bar of 10% and 69% for predicting no change", "least_change_taken_as_resolved": "17%"}}, "failed": {"Tauc gap, between like materials": "an error in a change of 29%, against a bar of 9% and 24% for predicting no change"}}, "atoms_in_the_cell": {"Ge": 24, "Se": 62, "Te": 14}, "density_g_per_cm3": 4.286, "youngs_modulus_gpa": 14.349, "mean_coordination": 2.48, "mean_bond_length_angstrom": 2.424, "formation_energy_ev_per_atom": -0.129, "bulk_modulus_gpa": 10.889, "shear_modulus_gpa": 5.603, "failures": [], "structure_from_the_learned_potential": {"cubic_cell_side_angstrom": 14.728, "positions_angstrom": {"Ge": [[13.211, 6.471, 4.291], [7.356, 0.886, 11.651], [9.889, 6.481, 8.624], [8.644, 1.406, 6.262], [3.314, 12.042, 9.652], [13.305, 11.843, 0.244], [3.1, 5.006, 10.173], [11.141, 7.055, 11.584], [0.557, 1.431, 5.816], [6.156, 1.734, 3.574], [1.383, 8.406, 5.126], [9.645, 13.16, 5.841], [12.897, 3.196, 5.083], [13.551, 9.611, 3.027], [4.541, 13.935, 3.891], [5.527, 4.589, 1.343], [1.491, 7.546, 8.646], [6.13, 8.257, 0.831], [2.834, 14.509, 6.997], [4.517, 7.688, 3.232], [5.482, 3.125, 10.659], [2.001, 13.048, 1.295], [12.294, 8.375, 14.609], [14.396, 0.535, 0.194]], "Se": [[14.165, 8.093, 1.288], [4.352, 5.303, 3.295], [9.236, 5.656, 12.071], [1.832, 5.256, 8.197], [6.465, 2.286, 5.849], [2.581, 10.744, 7.835], [8.448, 8.075, 9.778], [7.982, 11.65, 5.007], [4.812, 13.495, 6.23], [6.799, 8.364, 3.091], [9.85, 0.39, 4.454], [13.546, 0.301, 9.947], [2.335, 6.563, 11.849], [2.512, 2.131, 6.958], [12.265, 11.482, 2.342], [8.837, 14.288, 7.794], [6.57, 1.373, 9.428], [5.438, 5.28, 9.705], [1.052, 13.846, 5.57], [9.777, 6.931, 6.298], [3.945, 3.351, 0.098], [0.367, 4.01, 13.916], [3.095, 14.34, 14.364], [3.557, 8.742, 8.573], [5.79, 14.0, 12.349], [12.189, 8.579, 4.63], [0.507, 7.612, 10.798], [12.463, 13.972, 14.357], [6.813, 3.01, 12.616], [0.836, 10.398, 3.961], [5.706, 12.161, 9.691], [7.299, 9.731, 14.107], [0.487, 14.529, 2.305], [1.171, 0.124, 13.121], [13.561, 11.141, 9.196], [14.728, 8.457, 7.089], [12.517, 10.36, 13.28], [10.28, 8.063, 1.067], [13.578, 2.724, 0.472], [9.89, 3.315, 6.834], [3.777, 8.549, 1.128], [0.238, 2.852, 3.953], [7.3, 3.162, 2.065], [3.16, 2.775, 10.945], [13.103, 1.56, 6.761], [2.467, 14.192, 9.316], [2.367, 11.166, 11.624], [12.844, 5.272, 6.269], [12.862, 6.648, 13.118], [6.621, 6.117, 14.628], [3.765, 8.42, 5.365], [11.728, 12.115, 6.062], [3.597, 12.08, 2.754], [12.221, 3.211, 11.777], [0.866, 6.435, 3.964], [0.876, 11.269, 0.194], [7.634, 7.892, 6.361], [12.093, 6.617, 9.462], [5.949, 10.227, 10.995], [12.369, 5.36, 2.339], [6.825, 14.195, 3.238], [3.815, 1.381, 3.266]], "Te": [[10.997, 3.416, 3.322], [10.066, 9.42, 11.288], [8.885, 13.729, 0.061], [9.738, 14.664, 12.191], [10.383, 3.764, 13.361], [11.341, 1.642, 9.922], [11.205, 10.779, 8.251], [8.929, 4.09, 9.131], [4.509, 10.85, 13.0], [13.28, 12.78, 11.113], [6.196, 14.368, 0.111], [1.999, 4.831, 0.937], [9.28, 10.434, 0.865], [7.792, 10.285, 7.182]]}}, "structure_relaxed_by_dft": {"cubic_cell_side_angstrom": 14.835, "positions_angstrom": {"Ge": [[13.389, 6.566, 4.373], [7.423, 0.931, 11.81], [9.962, 6.612, 8.66], [8.635, 1.483, 6.458], [3.526, 12.014, 9.617], [13.463, 11.904, 0.201], [3.094, 4.932, 10.107], [11.262, 7.125, 11.654], [0.316, 1.368, 5.873], [6.072, 1.719, 3.863], [1.478, 8.576, 5.09], [9.571, 13.354, 5.942], [12.896, 3.287, 5.144], [13.651, 9.659, 2.994], [4.428, 14.0, 4.0], [5.475, 4.564, 1.514], [1.715, 7.589, 8.674], [6.257, 8.173, 0.727], [2.503, 14.418, 7.076], [4.601, 7.821, 3.139], [5.562, 3.157, 10.714], [2.047, 13.165, 1.216], [12.447, 8.401, 14.693], [14.547, 0.531, 0.128]], "Se": [[14.329, 8.151, 1.271], [4.287, 5.471, 3.38], [9.313, 5.749, 12.137], [1.878, 5.272, 8.108], [6.344, 2.118, 6.191], [3.705, 10.481, 7.786], [8.528, 8.143, 9.907], [7.702, 11.931, 5.372], [4.534, 13.443, 6.354], [6.906, 8.442, 2.991], [9.699, 0.513, 4.545], [13.51, 0.373, 10.141], [2.299, 6.459, 11.809], [2.212, 1.938, 7.178], [12.394, 11.54, 2.286], [9.081, 14.506, 7.988], [6.722, 1.404, 9.536], [5.445, 5.303, 9.739], [0.747, 13.885, 5.569], [9.828, 7.09, 6.325], [3.905, 3.22, 0.372], [0.363, 3.975, 13.979], [3.163, 14.38, 14.345], [3.912, 8.482, 8.972], [5.863, 14.194, 12.592], [12.335, 8.666, 4.671], [0.518, 7.555, 10.728], [12.629, 14.027, 14.419], [6.879, 3.087, 12.693], [0.824, 10.503, 3.881], [5.804, 12.761, 9.819], [7.492, 9.472, 13.978], [0.559, 14.681, 2.236], [1.204, 0.123, 13.164], [13.621, 11.406, 9.092], [0.357, 8.795, 7.177], [12.68, 10.376, 13.367], [10.436, 8.073, 1.033], [13.636, 2.694, 0.38], [9.805, 3.483, 6.857], [3.89, 8.551, 0.979], [0.124, 2.849, 4.028], [7.23, 3.222, 2.425], [3.235, 2.7, 10.911], [12.967, 1.616, 6.802], [2.069, 13.83, 9.316], [2.638, 11.063, 11.565], [12.95, 5.372, 6.343], [13.033, 6.713, 13.141], [6.677, 5.941, 14.818], [3.858, 8.763, 5.171], [11.55, 12.077, 5.952], [3.561, 12.182, 2.761], [12.252, 3.364, 11.781], [0.945, 6.532, 4.053], [0.933, 11.377, 0.103], [7.682, 8.049, 6.422], [12.176, 6.707, 9.495], [6.322, 10.682, 10.801], [12.68, 5.39, 2.399], [6.731, 14.298, 3.422], [3.729, 1.37, 3.466]], "Te": [[11.048, 3.673, 3.376], [10.214, 9.5, 11.326], [8.812, 13.66, 0.163], [9.794, 0.03, 12.476], [10.49, 3.904, 13.465], [11.245, 1.665, 10.117], [11.222, 10.922, 8.247], [8.993, 4.235, 9.236], [4.855, 10.681, 12.885], [13.312, 12.884, 11.116], [6.282, 14.749, 0.212], [1.937, 4.832, 0.912], [9.331, 10.415, 0.676], [7.9, 10.378, 7.411]]}}, "run_times": ["melt and quench on a learned NEP in LAMMPS, and an anneal on PET-MAD-S 1.6, 6 runs (100 atoms): 828 to 1,221 s each on 4 vCPUs (AMD EPYC).", "r²SCAN+rVV10 relaxation in VASP, 6 runs (100 atoms): 412 to 2,115 s each on 16 vCPUs (AMD EPYC, Intel Xeon).", "r²SCAN response to a field in VASP, 4 runs (100 atoms): 1,185 to 5,133 s each on 16 vCPUs (AMD EPYC, Intel Xeon).", "r²SCAN+rVV10 force constants in VASP, 4 runs (100 atoms): 612 to 898 s each on 16 vCPUs (AMD EPYC).", "r²SCAN+rVV10 elastic constants in VASP, 6 runs (100 atoms): 735 to 1,436 s each on 16 vCPUs (AMD EPYC, Intel Xeon).", "HSE06 levels in VASP, 4 runs (100 atoms): 210 to 257 s each on 16 vCPUs (AMD EPYC).", "r²SCAN optical spectrum in VASP, 4 runs (100 atoms): 388 to 831 s each on 16 vCPUs (AMD EPYC, Intel Xeon)."]}